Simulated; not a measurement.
{"formula": "La4FeZn3", "space_group": "P4/mmm", "property": "magnetic moments under pressure", "method": {"name": "r²SCAN, from cells of slightly less and more volume with the shape and atoms relaxed, at 0 K", "program": "dft", "known_error": "In our tests of r²SCAN on three strongly magnetic metals, the net moment's fall with pressure was within 12% of the measured one in two of them, but three times too small in YFe₂, and in 29 crystals whose d ln m/d ln V was 1 or more, another meta-GGA found no magnetic order in half, and typically differed by a factor of two in the rest."}, "notes": ["The remaining notes are on the crystal's structure and ground state.", "r²SCAN puts the magnetic metals Cr, Fe and Co too low in energy beside many of their compounds, so one that has been made can seem unstable, most of all where that element is among its competing phases.", "r²SCAN can give a metal moments that are too large, or that the real one lacks, and can choose the wrong order."], "caution": "Some of these results are doubtful; see the notes after them.", "values": {"hydrostatic_bulk_modulus_GPa": 46.5}, "structure": {"cell": {"a": 3.729, "c": 14.996}, "sites": [["La", "2g", 0, 0, 0.1191], ["La", "2g", 0, 0, 0.3735], ["Fe", "1c", 0.5, 0.5, 0], ["Zn", "1d", 0.5, 0.5, 0.5], ["Zn", "2h", 0.5, 0.5, 0.2474]], "relaxed_in": "r²SCAN", "starting_structure": "a guess, made by putting other elements into a known structure and scaling its cell"}, "ground_state": {"method": "r²SCAN", "program": "dft", "energy_above_hull_meV_per_atom": 114, "magnetic_order": "ferromagnetic", "kind_of_order_is_decided_in_this_method": false}, "notes_on_the_results": {"notes": ["With 2% less and more volume (steps of 0.02 in ln V), and the shape and atoms relaxed, in the same magnetic order, the pressure changes by +0.96 and −0.90 GPa, which is a bulk modulus of 46.5 GPa. Each 1% of volume changes a by 0.34% and c by 0.32%.", "The integral of the spin density's size, which is 0.55 μB per atom, changes by −1.09% when squeezed and by +1.08% when stretched, so d ln m/d ln V is 0.54. The net moment changes by −0.056 and +0.063 μB per formula unit.", "Its elastic constants didn't settle whether the structure is mechanically stable, and these results are for it with its symmetry kept.", "The remaining notes are on the crystal's structure and ground state.", "The magnetic order is undecided, since the lowest states are too close to rank with confidence."]}, "run_times": {"this_property": ["r²SCAN relaxation in a fixed cell, 5 runs (8 atoms, 484 k-points, spin-polarised): from 95 s to 2.6 min (both of those: 2 steps) on 16 vCPUs (Intel Xeon), summing to 10 min."]}}